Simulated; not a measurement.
{"formula": "RbCuAmS3", "space_group": "Cmcm", "property": "magnetic ground state among collinear orders", "method": {"name": "r²SCAN+rVV10", "program": "dft", "known_error": "On compounds of Ce, Yb and the actinides in our tests, it told rightly whether a magnet has a net moment or is an antiferromagnet in 29 of 41, and gave moments to 30 of 43 that have no magnetic order."}, "notes": ["The moments are spins alone, and a site's is that within a sphere whose radius is about 0.4 of its atom's shortest bond.", "A label such as S1 counts that element's sites, in the structure's order.", "The values with spin–orbit coupling rest on a further run, with no atom moved and the spins started along c. All the others leave it out.", "Nearly all the compounds of Am from which the hull is built are copies of like elements' compounds, so a missing competing phase is likelier than usual.", "A partly filled 5f shell has several states in r²SCAN, and a calculation can end in one that is up to 0.1 eV per atom above the lowest, with another gap and another ranking of the magnetic orders. In our tests against measurement, r²SCAN bound trivalent americium too weakly, by about 0.8 eV for each Am atom, and tetravalent by 0.4. So it can make americium divalent where it really isn't.", "The moments on americium are the spins alone, without the orbital moment. In trivalent americium, the usual kind, the orbital moment cancels the spin, so americium may really have no moment.", "r²SCAN puts the filled 5f levels of americium too high and the empty ones too low, which can close a gap.", "r²SCAN+rVV10 can give a metal moments that are too large, or that the real one lacks, and can choose the wrong order."], "caution": "Some of these results are doubtful; see the notes after them.", "structure": {"cell": {"a": 3.969, "b": 14.281, "c": 10.33}, "sites": [["Rb", "4c", 0, 0.261, 0.25], ["Cu", "4c", 0, 0.5396, 0.25], ["Am", "4a", 0, 0, 0], ["S", "4c", 0, 0.9464, 0.25], ["S", "8f", 0, 0.3781, 0.5625]], "relaxed_in": "r²SCAN+rVV10", "starting_structure": "a guess, made by putting other elements into another crystal's structure, with its cell estimated from like compounds, by learned potentials and a fit to DFT's volumes"}, "values": {"magnetic_order": "antiferromagnetic", "kind_of_order_is_decided_in_this_method": false, "net_moment_μB_per_formula_unit": 0.0, "site_moments_μB": {"Cu": [0.23, -0.23], "Am": [5.57, -5.57], "S1": [0.16, -0.16], "S2": [0.17, -0.17]}, "with_spin_orbit": {"sizes_of_spin_moments_μB": {"Cu": 0.21, "Am": 5.31, "S": 0.15}}, "without_it_on_the_same_k_points": {"sizes_of_spin_moments_μB": {"Cu": 0.23, "Am": 5.56, "S": 0.17}}, "list_of_orders": [{"order": "the ground state's order (spins opposed in none of the Am–Am pairs at 3.97 Å, none at 5.16 Å and all at 7.41 Å)", "energy_meV_per_magnetic_atom": -0.6}, {"order": "parallel spins", "energy_meV_per_magnetic_atom": 0}, {"order": "spins opposed in half of the Am–Am pairs at 3.97 Å, none at 5.16 Å and 3/4 at 7.41 Å", "energy_meV_per_magnetic_atom": 44}, {"order": "spins opposed in none of the Am–Am pairs at 3.97 Å, half at 5.16 Å and all at 7.41 Å", "energy_meV_per_magnetic_atom": 62}, {"order": "spins opposed in none of the Am–Am pairs at 3.97 Å, all at 5.16 Å and none at 7.41 Å", "energy_meV_per_magnetic_atom": 138}]}, "ground_state": {"method": "r²SCAN+rVV10", "program": "dft", "energy_above_hull_meV_per_atom": 0}, "notes_on_the_results": {"notes": ["By their coarse meshes of k-points, the list's energies can be several meV off.", "The magnetic order is undecided, since the lowest states are too close to rank with confidence. One of them has a net moment of 5.0 μB per formula unit, and the values are for another. Spins are parallel out to 6.51 Å, and opposed in all of the Am–Am pairs at 7.41 Å and in none at 7.94 Å. The spins form alternating (010) layers, 7.1 Å apart. The pairs that S bridges at over 140° are Am–S–Am at 5.16 Å (147°), all parallel.", "This is the lowest state found from ten collinear starts. The list's distances and energies, per Am, are from rougher runs with fewer k-points, on the structure relaxed from parallel spins. With the full k-points, and relaxed only where that promised a gain, this state lies 0.4 meV per Am below parallel spins. Relaxing this order promised next to no gain, so its structure is the one to which the parallel start relaxed. The list leaves out further states, from +62 up."]}}